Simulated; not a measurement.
{"formula": "NbRh5Zn2", "space_group": "I4/mmm", "property": "relaxed structure and formation energy", "method": {"name": "r²SCAN", "program": "dft", "known_error": "On alloys and other crystals with few anions or none in our tests, it missed measured formation enthalpies by 0.05 eV per atom and volumes by 1.5% on average. Its competing phases and elements may have used any of our builds. Put on one zero, their energies agreed within 0.13 meV per atom in nine of ten, but about one magnetic run in fifty ended in another state."}, "notes": ["A learned potential took the relaxation's first steps, and DFT finished it. No distortion of lower symmetry was looked for, except any that an order of spins or orbitals brings, so the crystal may be unstable against one.", "The hull is built from a list of measured and predicted phases of these elements, in the same method. Most of those were relaxed by a learned potential and then loosely by DFT, which in a few left the potential's cell as it was.", "In our tests the cohesive energies of 22 transition metals missed by 0.4 eV per atom on average, and a compound carries its elements' errors in proportion.", "The states at the Fermi level are averaged over about 0.1 eV.", "A label such as Rh1 counts that element's sites, in the structure's order.", "The formation energy is relative to bcc Nb, fcc Rh and hcp Zn.", "Our list of phases has no other structure of this formula, so none was compared."], "values": {"formation_energy_eV_per_atom": -0.488, "energy_above_hull_meV_per_atom": 21, "cohesive_energy_eV_per_atom": 5.06, "band_gap_eV": 0.0, "states_at_fermi_level_per_eV_per_atom": 0.53, "unenhanced_sommerfeld_coefficient_mJ_per_K2_per_mol_of_atoms": 1.25, "density_g_per_cm3": 11.01, "volume_Å3_per_atom": 13.92, "magnetic_order": "none", "dimensions_of_bonding": 3, "is_polar": false, "nearest_neighbours_Å": {"Rh–Zn": 2.61, "Nb–Rh": 2.7, "Rh–Rh": 2.7}, "neighbours": {"Nb": "12 Rh (8 at 2.70 and 4 at 2.82 Å) [cuboctahedron]", "Rh1": "8 Rh at 2.70 Å and 4 Nb at 2.82 Å [cuboctahedron]", "Rh2": "4 Zn at 2.61 Å, 2 Nb at 2.70 Å and 6 Rh (2 at 2.70 and 4 at 2.82 Å) [cuboctahedron]", "Zn": "8 Rh at 2.61 Å and 4 Zn at 2.82 Å [cuboctahedron]"}, "shortest_distances_of_other_pairs_Å": {"Nb–Zn": 3.52, "Nb–Nb": 3.98}, "lowest_mixture_of_other_formulas": [{"formula": "NbRh3", "space_group": "P6_3/mmc", "share_of_atoms": 0.5, "formation_energy_eV_per_atom": -0.582, "structure_is_from": "the Materials Project"}, {"formula": "RhZn", "space_group": "Pm-3m", "share_of_atoms": 0.5, "formation_energy_eV_per_atom": -0.436, "structure_is_from": "the Materials Project"}], "energy_above_that_mixture_meV_per_atom": 21}, "structure": {"cell": {"a": 3.983, "c": 14.037}, "sites": [["Nb", "2a", 0, 0, 0], ["Rh", "2b", 0, 0, 0.5], ["Rh", "8g", 0, 0.5, 0.1297], ["Zn", "4e", 0, 0, 0.2504]], "relaxed_in": "r²SCAN", "before_relaxation": {"source": "a calculated one from the Alexandria database", "space_group": "I4/mmm", "cell": {"a": 4.019, "c": 14.257}, "sites": [["Nb", "2a", 0, 0, 0], ["Rh", "2b", 0, 0, 0.5], ["Rh", "8g", 0, 0.5, 0.1294], ["Zn", "4e", 0, 0, 0.2506]]}}, "notes_on_the_results": {"notes": ["No lower state came from starting with parallel spins."]}, "run_times": {"relaxation_and_ground_state": ["The learned potential PET-MAD, first guess at the structure, which DFT may not use (8 atoms): 10 s on 4 vCPUs (AMD EPYC).", "r²SCAN single point, 5 runs (8 atoms): from 7 s (400 k-points, light settings) to 14 s (800 k-points) on 4 vCPUs (AMD EPYC), summing to 53 s.", "r²SCAN relaxation (8 atoms, 400 k-points, 5 steps): 11 s on 4 vCPUs (AMD EPYC).", "r²SCAN single point with band energies (8 atoms, 400 k-points, bands at 184 k-points): 21 s on 4 vCPUs (AMD EPYC).", "Together these used 6.3 vCPU-minutes."]}}